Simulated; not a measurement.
{"formula": "C9H8ClN9O6", "space_group": "P-1", "property": "effective masses", "method": {"name": "r²SCAN+rVV10 without spin–orbit coupling or phonons, as the bare bands' conductivity masses, averaged over each edge's carriers at 300 K", "program": "The DFT code and BoltzTraP2 26.3.1"}, "notes": ["A carrier's mass is the harmonic mean over directions.", "The distance to the next band is the least at one k-point, among the states within 0.1 eV of the edge.", "A density-of-states mass gives the effective density of states at 300 K, and can lie under the conductivity mass where a band isn't parabolic.", "Coordinates of k are in the reciprocal axes of the conventional cell."], "caution": "The crystal's structure or ground state is in some doubt; see the notes after the results.", "structure": {"cell": {"a": 7.589, "b": 9.259, "c": 10.13, "alpha": 79.21, "beta": 79.77, "gamma": 88.58}, "sites": [["C", "2i", 0.0489, 0.1573, 0.2156], ["C", "2i", 0.0427, 0.4096, 0.2728], ["C", "2i", 0.0741, 0.5592, 0.2373], ["C", "2i", 0.1006, 0.3115, 0.1845], ["C", "2i", 0.1775, 0.613, 0.1113], ["C", "2i", 0.2077, 0.3745, 0.0604], ["C", "2i", 0.2514, 0.5223, 0.0219], ["C", "2i", 0.3418, 0.0414, 0.6711], ["C", "2i", 0.4005, 0.845, 0.3809], ["H", "2i", 0.0227, 0.631, 0.3076], ["H", "2i", 0.0805, 0.0983, 0.7208], ["H", "2i", 0.1433, 0.0753, 0.1835], ["H", "2i", 0.3356, 0.5649, 0.924], ["H", "2i", 0.306, 0.7548, 0.406], ["H", "2i", 0.3352, 0.3483, 0.5269], ["H", "2i", 0.3784, 0.3788, 0.6724], ["H", "2i", 0.4682, 0.83, 0.6833], ["O", "2i", 0.0214, 0.2446, 0.4769], ["O", "2i", 0.1551, 0.568, 0.5321], ["O", "2i", 0.1708, 0.1895, 0.9427], ["O", "2i", 0.1646, 0.8447, 0.1629], ["O", "2i", 0.2943, 0.8197, 0.9601], ["O", "2i", 0.4272, 0.3035, 0.8988], ["N", "2i", 0.0383, 0.644, 0.5842], ["N", "2i", 0.1134, 0.873, 0.7258], ["N", "2i", 0.165, 0.0147, 0.6996], ["N", "2i", 0.2147, 0.7705, 0.0745], ["N", "2i", 0.2741, 0.2811, 0.9605], ["N", "2i", 0.3189, 0.3054, 0.6296], ["N", "2i", 0.3628, 0.9842, 0.3655], ["N", "2i", 0.4179, 0.1762, 0.6407], ["N", "2i", 0.4743, 0.9452, 0.6667], ["Cl", "2i", 0.4927, 0.3872, 0.3089]], "relaxed_in": "r²SCAN+rVV10", "starting_structure": "a measured one from the Crystallography Open Database"}, "values": {"electron_mass_mₑ": 6.5, "electron_masses_by_direction_mₑ": {"at 15° from [111]": 3.7, "at 17° from [01−1]": 6.2, "at 24° from the normal to the bc plane": 33}, "electron_density_of_states_mass_mₑ": 7.1, "effective_density_of_conduction_states_at_300_K_per_cm3": 4.8e+20, "conduction_bottom_at": "zone-boundary point k = (0.5, 0.5, 0.5)", "distance_to_the_next_conduction_band_eV": 0.0, "hole_mass_mₑ": 12, "hole_masses_by_direction_mₑ": {"at 9° from [110]": 6.5, "at 6° from c": 15, "at 10° from [1−10]": 48}, "hole_density_of_states_mass_mₑ": 10, "effective_density_of_valence_states_at_300_K_per_cm3": 8.4e+20, "valence_top_at": "near k = (0.48, −0.36, 0.25)", "distance_to_the_next_valence_band_eV": 0.0}, "ground_state": {"method": "r²SCAN+rVV10", "program": "dft", "energy_above_hull_meV_per_atom": 557, "magnetic_order": "none"}, "notes_on_the_results": {"notes": ["The remaining notes are on the crystal's structure and ground state.", "In our tests on crystals of molecules, so narrow a gap in r²SCAN+rVV10 was typically 25 to 40% narrower than HSE06's, which may itself be too narrow."], "on_the_method": {"known_error": "We have no test on crystals of molecules or on bands as narrow as its electrons' and holes', whose masses depend strongly on the functional, and whose real carriers often hop as small polarons."}}, "run_times": {"this_property": ["r²SCAN+rVV10 single point with band energies, 6 runs (66 atoms, 18 k-points): from 5 s (bands at 2 k-points) to 2.7 min (bands at 320 k-points) on 16 vCPUs, summing to 7.0 min.", "BoltzTraP2, band interpolation and Boltzmann transport (66 atoms, 11 bands, 347 irreducible k-points): 5 s on 4 vCPUs (AMD EPYC).", "Together these used 1.9 vCPU-hours."]}}